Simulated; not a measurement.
{"formula": "YNi4Al8", "space_group": "I4/mmm", "property": "optical response and colour of a metal", "method": {"name": "r²SCAN", "program": "dft", "known_error": "In our tests on 21 metals, its reflectance near 633 nm missed the measured one by 4 percentage points in the median, but by 19 to 28 in copper, TiN and AuAl₂, and in an earlier test by 38 in VN."}, "notes": ["The spectrum is that of independent particles, without local fields or spin–orbit coupling. The free electrons' damping isn't calculated, but taken as 0.1 eV. The transitions between bands are smeared by 0.1 eV, and their lifetimes, which would smooth peaks and dips, are left out.", "A reflectance is a flat surface's at normal incidence, and the colour is that of its mirror reflection in daylight. They and ε are means over polarisations. The film is free-standing and has that mean ε, and the sunlight is AM1.5G. The sphere is far smaller than the wavelength, and a value for a range is a mean over photon energy. The dip is the lowest clear local minimum from 390 to 750 nm, and its place is only rough.", "The lowest plasmon is taken as the first energy at which ε₁ rises through zero with an ε₂ under 2, or under 5 if that zero is sharp. The strongest peak of energy loss can lie far higher. Over 8 eV ε₁ often grazes zero, so the plasmon can be many eV wide, and another zero could have counted. Its energy hasn't been tested against measurement."], "values": {"unscreened_plasma_energy_of_free_electrons_eV": 4.33, "least_unscreened_plasma_energy_over_polarisations_eV": 3.99, "polarisation_of_plasmon_and_onset": "across c", "lowest_plasmon_eV": 17.26, "interband_onset_eV": null, "reflectance_percent": {"450 nm": 52, "550 nm": 49, "633 nm": 49, "650 nm": 49}, "permittivity_at_633_nm": {"ε1": 1.7, "ε2": 16}, "dip_in_reflectance": {"wavelength_nm": 580, "reflectance_percent": 48}, "interband_ε2": {"0.5 eV": 59, "0.75 eV": 45, "1 eV": 38, "1.25 eV": 32, "1.5 eV": 22, "2 eV": 16, "3 eV": 17, "5 eV": 12}, "colour_CIELAB": {"L*": 75, "a*": 1, "b*": -3, "C*": 3}, "sunlight_absorbed_by_an_opaque_piece_percent": 42, "daylight_through_a_10_nm_film_percent": 25, "width_of_hyperbolic_range_eV": 0.0, "absorption_of_a_small_sphere_in_water_um2_per_um3": {"400 to 700 nm": 13, "700 to 1350 nm": 5.6}, "mean_interband_ε2_from_800_to_2500_nm": 37}, "structure": {"cell": {"a": 8.539, "c": 5.051}, "sites": [["Y", "2a", 0, 0, 0], ["Ni", "8f", 0.25, 0.25, 0.25], ["Al", "8i", 0.3442, 0, 0], ["Al", "8j", 0.2774, 0.5, 0]], "relaxed_in": "r²SCAN", "starting_structure": "a calculated one from the Alexandria database"}, "ground_state": {"method": "r²SCAN", "program": "dft", "energy_above_hull_meV_per_atom": 6, "magnetic_order": "none"}, "notes_on_the_results": {"notes": ["The free electrons' plasma energy is 4.33 eV (4.5 across c and 4.0 along c). The plasmon is given for light polarised across c, where the crystal conducts best. That polarisation's ε₁ first rises through zero at 1.95 eV, but with an ε₂ of 18 that is too damped to count as a plasmon. The lowest zero that is sharp, or has little loss, is the plasmon at 17.26 eV.", "For light polarised across c, the ε₂ of the transitions between bands is already over 1 at 0.3 eV, the lowest energy that is looked at, so no onset is given. A clear window, in which it stays under 1 just above the plasmon, is looked for only where the plasmon lies under 5 eV.", "At 633 nm, depending on the polarisation, it reflects 51% across c and 43% along c, a contrast of 8 points.", "The absorption of a small sphere of it in water has no strong, clear peak between 0.5 and 5 eV, but rises to 46 μm² per μm³ by 5 eV. The sphere's plasmon needs ε₁ near −3.5 and a small ε₂.", "From 2.67 eV to 3.59 eV, ε₁ is negative for one polarisation and positive for another, and that is the widest of several such stretches. But to count as hyperbolic it has to be larger in size than ε₂ in both, and no such range is 0.05 eV wide. Within that stretch it comes nearest at 3.44 eV, where ε is −1.7 + 15i across c and 1.4 + 15i along c."]}, "run_times": {"this_property": ["r²SCAN single point with independent-particle optics (13 atoms, 320 k-points, 82 empty bands, k·p interpolation between the k-points): 29 min on 4 vCPUs (AMD EPYC)."]}}